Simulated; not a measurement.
{"formula": "Mg2GaTaN4", "space_group": "Pmn2_1", "property": "electric field gradients and quadrupole couplings", "method": {"name": "r²SCAN", "program": "dft", "known_error": "In our tests on 74 crystals, 83 quadrupole couplings of various elements lay typically 10% from the measured ones, and within 25% four times in five, though small ones can be far off."}, "notes": ["The gradients are for atoms at rest. Vzz is the tensor's principal value of largest size. A coupling is the size of eQVzz/h, for the isotope's tabulated quadrupole moment Q (Stone, IAEA, INDC(NDS)-0833, 2021). A site's number counts its element's sites in the structure's order.", "Spin–orbit coupling is left out, which can move the gradients at and beside Ta. In our tests it moved some heavy elements' by next to nothing, and Bi's in Bi₂Se₃ by over half.", "The remaining notes are on the crystal's structure and ground state.", "The gap in r²SCAN is typically 20 to 30% too narrow, by our tests."], "values": {"sites": {"Mg": {"Vzz_1e21_V_per_m2": -0.83, "asymmetry": 0.53, "isotope": "25Mg", "quadrupole_coupling_size_MHz": 3.98, "highest_NQR_line_MHz": 1.14}, "Ga": {"Vzz_1e21_V_per_m2": -1.65, "asymmetry": 0.66, "Vzz_axis": "along a", "isotope": "69Ga", "quadrupole_coupling_size_MHz": 6.81, "highest_NQR_line_MHz": 3.65}, "Ta": {"Vzz_1e21_V_per_m2": 15.2, "asymmetry": 0.77, "isotope": "181Ta", "quadrupole_coupling_size_MHz": 1165, "highest_NQR_line_MHz": 234}, "N1": {"Vzz_1e21_V_per_m2": 2.75, "asymmetry": 0.08, "isotope": "14N", "quadrupole_coupling_size_MHz": 1.36, "highest_NQR_line_MHz": 1.05}, "N2": {"Vzz_1e21_V_per_m2": 2.89, "asymmetry": 0.07, "isotope": "14N", "quadrupole_coupling_size_MHz": 1.43, "highest_NQR_line_MHz": 1.1}, "N3": {"Vzz_1e21_V_per_m2": 2.99, "asymmetry": 0.33, "isotope": "14N", "quadrupole_coupling_size_MHz": 1.48, "highest_NQR_line_MHz": 1.23}}}, "structure": {"cell": {"a": 6.621, "b": 5.839, "c": 5.23}, "sites": [["Mg", "4b", 0.2497, 0.1668, 0], ["Ga", "2a", 0, 0.3329, 0.4935], ["Ta", "2a", 0, 0.6603, 0.9943], ["N", "2a", 0, 0.3493, 0.1199], ["N", "2a", 0, 0.6479, 0.6251], ["N", "4b", 0.2484, 0.8201, 0.096]], "relaxed_in": "r²SCAN", "starting_structure": "a calculated one from the Alexandria database"}, "ground_state": {"method": "r²SCAN", "program": "dft", "energy_above_hull_meV_per_atom": 62, "magnetic_order": "none"}, "notes_on_the_results": {"notes": ["By Löwdin's projections, Ga's p orbital along the axis of Vzz holds 0.54 electrons, and the two across it 0.54 each on average. These counts move charge from anions to cations, so they compare only between sites with like neighbours, and to about 0.03 electron. In our tests an imbalance of under 0.2 electron followed the gradient poorly."]}, "run_times": {"this_property": ["r²SCAN single point with electric field gradients (16 atoms, 200 k-points): 24 s on 4 vCPUs (AMD EPYC).", "r²SCAN single point (16 atoms, 200 k-points): 35 s on 4 vCPUs (AMD EPYC).", "Together these used 3.9 vCPU-minutes."]}}